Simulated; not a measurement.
{"formula": "LaAg10Zn2", "space_group": "Fmmm", "property": "optical response and colour of a metal", "method": {"name": "r²SCAN", "program": "dft", "known_error": "In our tests on 21 metals, its reflectance near 633 nm missed the measured one by 4 percentage points in the median, but by 19 to 28 in copper, TiN and AuAl₂, and in an earlier test by 38 in VN."}, "notes": ["The spectrum is that of independent particles, without local fields or spin–orbit coupling. The free electrons' damping isn't calculated, but taken as 0.1 eV. The transitions between bands are smeared by 0.1 eV, and their lifetimes, which would smooth peaks and dips, are left out.", "A reflectance is a flat surface's at normal incidence, and the colour is that of its mirror reflection in daylight. They and ε are means over polarisations. The film is free-standing and has that mean ε, and the sunlight is AM1.5G. The sphere is far smaller than the wavelength, and a value for a range is a mean over photon energy.", "r²SCAN puts the filled d bands of Ag too high, so any transitions from them begin too low, in a true metal by some tenths of an eV. r²SCAN misplaces the f levels of La, so the transitions from or to them are unreliable.", "The lowest plasmon is taken as the first energy at which ε₁ rises through zero with an ε₂ under 2, or under 5 if that zero is sharp. The strongest peak of energy loss can lie far higher."], "structure": {"cell": {"a": 5.358, "b": 13.32, "c": 13.475}, "sites": [["La", "4a", 0, 0, 0], ["Ag", "8e", 0.25, 0.25, 0], ["Ag", "16m", 0, 0.107, 0.3867], ["Ag", "16m", 0, 0.1726, 0.1784], ["Zn", "8d", 0.25, 0, 0.25]], "relaxed_in": "r²SCAN", "starting_structure": "a calculated one from the Alexandria database"}, "values": {"unscreened_plasma_energy_of_free_electrons_eV": 4.62, "least_unscreened_plasma_energy_over_polarisations_eV": 4.06, "polarisation_of_plasmon_and_onset": "along b", "lowest_plasmon_eV": 7.88, "interband_onset_eV": null, "reflectance_percent": {"450 nm": 67, "550 nm": 73, "633 nm": 76, "650 nm": 76}, "permittivity_at_633_nm": {"ε1": -15, "ε2": 12}, "interband_ε2": {"0.5 eV": 121, "0.75 eV": 84, "1 eV": 57, "1.25 eV": 34, "1.5 eV": 20, "2 eV": 11, "3 eV": 5.2, "5 eV": 4.8}, "plasmonic_quality_−ε1/ε2_at_633_nm": 1.3, "colour_CIELAB": {"L*": 89, "a*": 0, "b*": 5, "C*": 5}, "sunlight_absorbed_by_an_opaque_piece_percent": 24, "daylight_through_a_10_nm_film_percent": 33, "width_of_hyperbolic_range_eV": 0.0, "absorption_of_a_small_sphere_in_water_um2_per_um3": {"400 to 700 nm": 26, "700 to 1350 nm": 2.6}, "mean_interband_ε2_from_800_to_2500_nm": 58}, "ground_state": {"method": "r²SCAN", "program": "dft", "energy_above_hull_meV_per_atom": 16, "magnetic_order": "none"}, "notes_on_the_results": {"notes": ["The free electrons' plasma energy is 4.62 eV (4.1 along a, 5.2 along b and 4.5 along c). The plasmon is given for light polarised along b, where the crystal conducts best. That polarisation's ε₁ first rises through zero at 3.70 eV, but with an ε₂ of 3.3 that is too damped to count as a plasmon. With such a loss a zero counts only if its width is under a fifth of its energy, and this one's width is 1.05 eV. The lowest zero that is sharp, or has little loss, is the plasmon at 7.88 eV. By axis, the lowest plasmons are: 7.79 eV along a, 7.88 eV (a zero at 3.70 eV is too damped) along b and 7.75 eV along c.", "Up to 8 eV, the mean ε₂ of the transitions between bands has a local peak of 6.3 at 4.4 eV. For light polarised along b, the ε₂ of the transitions between bands is already over 1 at 0.3 eV, the lowest energy that is looked at, so no onset is given. A clear window, in which it stays under 1 just above the plasmon, is looked for only where the plasmon lies under 5 eV.", "At 633 nm, by axis, ε is −12 + 15i along a, −17 + 8.0i along b and −16 + 12i along c. Depending on the polarisation, it reflects 68% along a, 82% along b and 77% along c, a contrast of 14 points.", "Between 0.5 and 5 eV, a small sphere of it in water absorbs with its most prominent peak at 3.36 eV, where its cross-section for each volume is 87 μm² per μm³ and ε is −2.0 + 2.8i for the polarisation that absorbs most. The sphere's plasmon needs ε₁ near −3.5 and a small ε₂.", "From 3.71 eV to 4.39 eV, ε₁ is negative for one polarisation and positive for another, and that is the widest of several such stretches. But to count as hyperbolic it has to be larger in size than ε₂ in both, and no such range is 0.05 eV wide. Within that stretch it comes nearest at 3.84 eV, where ε is −1.3 + 5.6i along a, 0.91 + 3.8i along b and −0.80 + 4.8i along c."]}, "run_times": {"this_property": ["r²SCAN single point with independent-particle optics (13 atoms, 256 k-points, 128-point k-mesh for the optics, 197 bands, k·p interpolation between the k-points): 3.2 min on 4 vCPUs (AMD EPYC)."]}}